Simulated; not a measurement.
{"fragment": "Al(N(CH3)2)2(iPr-amd)", "formula": "AlC12H29N4", "abbreviations": {"iPr-amd": "N,N'-diisopropylacetamidinate, C8H17N2"}, "face": "Ni₂Al₃(10-11)", "about": "Part of a network of reactions for the thermal atomic layer deposition of Ni2Al3 on itself. The slab was cut from the crystal at rev-vdW-DF2's lattice (a = 4.023, c = 4.895 Å), and is 8.5 Å thick, with its lowest 56% of atoms held and Al outermost. In rev-vdW-DF2 it had the lowest surface energy of 27 endings of 9 low-index faces that aren't polar, each in its smallest cell, at chemical potentials midway between those of the film's equilibria with its two neighbouring solids. In rev-vdW-DF2's tests of this slab with Cl, CO and an adatom, a finer k-mesh than the energies' moved an energy of adsorption by up to 0.01 eV (0.9%), a wider cell (where the site was the same) by 0.01 eV (0.9%), and more held layers by 0.04 eV (2.9%), where the percentages are of those energies' mean size.", "method": "Plane-wave PAW DFT. rev-vdW-DF2 made the structures and vibrations, from starts that learned potentials proposed, and r²SCAN+rVV10, optB88-vdW and RPBE are single points on those structures. optB88-vdW is close kin to rev-vdW-DF2, so their agreement shows little, and RPBE has no dispersion, so it binds large fragments too weakly. A star marks what is adsorbed. Each fragment is alone in its cell on a clean face, where a film that grows is crowded and rough. Energies are electronic, with no zero-point energy unless they say so. The slab is Al96Ni48, with its lowest 80 atoms held, in a cell of 1.93 nm² by 30 Å, with a dipole correction. Its k-mesh is 2×2 shifted for structures and 3×3 for energies, which are extrapolated from a Gaussian smearing of 0.2 eV. Each energy had a search for lower electronic states. rev-vdW-DF2's also tested for a magnet, and the other methods have spin only where it found one. Free molecules and solids were relaxed in rev-vdW-DF2 too, in cells and meshes of their own, and each method has one cutoff for them and the slab. Atoms count as bonded within 1.22 times the sum of their covalent radii plus 0.1 Å, and hollows of different stacking aren't told apart. Wavenumbers are with the slab held still, so by the reduced mass the stretch of a bond to one of its atoms is too low, by up to about half where that atom is much the lighter.", "search": "The learned potential PET-MAD relaxed 112 starts, which were made by docking it at random sites. It then tried 96 changes to the lowest. Another learned potential relaxed 144 more starts. DFT relaxed 4 of the proposed structures.", "known_errors": ["Against 9 binding energies of H, O and small molecules on Ru, Rh and Ir, derived from measurements, the mean absolute error was 0.33 eV (29% of the mean size) in rev-vdW-DF2, 0.49 (43%) in r²SCAN+rVV10, 0.33 (29%) in optB88-vdW and 0.29 (25%) in RPBE. In rev-vdW-DF2, all of them were too strong. RPBE's error is mostly that of NH₃ and two alkanes, which it binds too weakly or not at all. In rev-vdW-DF2, 7 differences between them of over 0.2 eV (0.61 on average) were 25% off, and 100% had the right sign. So rev-vdW-DF2 missed our pass mark (0.2 eV and 25%, with differences under 50% off and 85% right in sign). Trends between faces are barely tested. No measured case had a halogen, a precursor or a large ligand, or was on Mo or a compound.", "In all 26 whole reactions that were checked against tabulated enthalpies (of metal halides, carbonyls and RuO₄), all four methods put the way from the gaseous precursor to the film too far uphill, by a mean 1.6 to 1.9 eV a molecule (47% to 57% of the mean size). Their spread doesn't show this error, and how it's shared among the steps is unknown.", "A random 75 early fragments were searched again, about three times as hard and from another seed. In rev-vdW-DF2 that found a state over 0.1 eV lower (3% of a mean formation energy) in 6 of them, by at most 0.8 eV. The larger ones among them had had about 50 to 65 starts on PET-MAD, where later ones have 112."], "first_starts_that_became_something_else_on_PET-MAD": {"Al(N(CH3)2)(iPr-amd)* + N(CH3)2*": 2, "Al(N(CH3)2)2* + iPr-amd*": 1}, "adsorption_energy_eV": {"reaction": "Al(N(CH3)2)2(iPr-amd)(g) → Al(N(CH3)2)2(iPr-amd)*", "rev-vdW-DF2": -2.52, "r²SCAN+rVV10": -2.74, "optB88-vdW": -2.61, "RPBE": -0.23, "range": "2.51 eV, 124% of their mean size (0.22 eV without RPBE)", "signs": "agree"}, "formation_energy_eV": {"reaction": "Al(solid) + 12 CH4(g) + 4 NH3(g) → Al(N(CH3)2)2(iPr-amd)* + 15.5 H2(g)", "rev-vdW-DF2": 6.26, "r²SCAN+rVV10": 7.4, "optB88-vdW": 5.72, "RPBE": 11.49, "range": "5.77 eV, 75% of their mean size (1.68 eV without RPBE)", "signs": "agree"}, "desorption": {"about": "Whole, by detailed balance with an ideal gas, assuming that every collision sticks with no barrier, on 15 sites a nm². It may react sooner. The adsorbate's atoms vibrate harmonically on a rigid slab, with imaginary modes and those under 50 cm⁻¹ raised to that, which understates the entropy of what is loosely bound.", "°C": [200, 300, 400], "rev-vdW-DF2_zero_point_change_on_adsorbing_eV": 0.09, "free_energy_of_adsorption_at_10_Pa_eV": {"rev-vdW-DF2": [-0.65, -0.27, 0.11], "r²SCAN+rVV10": [-0.87, -0.49, -0.12], "optB88-vdW": [-0.74, -0.36, 0.01]}, "log10_rate_constant_per_s": {"rev-vdW-DF2": [-3.2, 1.3, 4.4], "r²SCAN+rVV10": [-5.6, -0.7, 2.7], "optB88-vdW": [-4.1, 0.5, 3.7], "range": [2.4, 2.0, 1.7]}, "unbound_at_this_structure_or_too_weakly_bound_for_a_rate_in": ["RPBE"]}, "in_rev-vdW-DF2": {"bonded": "Al to 4 Al; N to 1 Al (×2)", "bonds_to_the_slab_Å": {"Al1–Al(s)": [2.92, 2.94, 2.96, 3.13], "N33–Al(s)": [1.98], "N42–Al(s)": [1.98]}, "own_bonds_Å": {"Al1–C6": 2.41, "C2–C6": 1.51, "Al1–N7": 1.97, "C6–N7": 1.34, "N7–C8": 1.47, "C8–C10": 1.54, "C8–C14": 1.54, "Al1–N18": 2.02, "C6–N18": 1.34, "N18–C19": 1.47, "C19–C21": 1.53, "C19–C25": 1.54, "Al1–N33": 2.07, "C29–N33": 1.47, "N33–C34": 1.47, "Al1–N42": 2.1, "C38–N42": 1.47, "N42–C43": 1.47}, "bader_charge_e": -0.75, "bader_charges_e": {"Al1": 2.0, "C2": 0.01, "C6": 0.97, "N7": -1.33, "C8": 0.37, "C10": 0.02, "C14": 0.02, "N18": -1.28, "C19": 0.38, "C21": 0.03, "C25": 0.02, "C29": 0.29, "N33": -1.48, "C34": 0.29, "C38": 0.29, "N42": -1.47, "C43": 0.29}, "work_function_eV": {"clean": 3.88, "with_it": 2.95}, "largest_move_of_a_slab_atom_Å": 0.32, "wavenumbers_cm-1": "37 41 50 61 63 76 85 110 116 126 132 168 169 182 184 194 204 208 217 226 230 243 247 251 258 261 272 282 307 319 327 332 344 350 357 390 409 430 435 450 458 478 492 505 549 582 671 786 810 860 892 895 895 899 915 919 929 995 1011 1020 1020 1057 1064 1066 1098 1099 1103 1105 1116 1124 1127 1137 1153 1199 1201 1208 1291 1302 1306 1334 1341 1347 1351 1364 1366 1368 1369 1393 1397 1406 1410 1412 1422 1423 1427 1429 1430 1433 1435 1438 1440 1443 1445 1453 1455 1456 1460 1463 1499 2823 2826 2830 2848 2860 2864 2919 2923 2928 2939 2947 2947 2950 2965 2965 2985 2994 2995 3000 3003 3008 3009 3015 3022 3024 3032 3045 3062 3064", "poses_and_their_eV_above_it_on_the_structures_mesh": [["Al to 4 Al; N to 1 Al (×2)", 0.0], ["Al to 3 Al; N to 1 Al (×2)", 0.03], ["Al to 3 Al; N to 1 Al (×2)", 0.16]], "structure_Å": "Al1 0.00 0.00 2.38; C2 -0.26 -1.17 6.10; H3 -0.31 -2.27 6.10; H4 0.65 -0.86 6.64; H5 -1.13 -0.79 6.66; C6 -0.25 -0.65 4.69; N7 -0.82 -1.27 3.65; C8 -1.77 -2.39 3.69; H9 -2.21 -2.39 2.68; C10 -2.92 -2.21 4.69; H11 -2.62 -2.42 5.72; H12 -3.73 -2.91 4.43; H13 -3.34 -1.19 4.65; C14 -1.13 -3.78 3.86; H15 -0.47 -4.03 3.02; H16 -0.55 -3.87 4.79; H17 -1.93 -4.54 3.88; N18 0.37 0.48 4.31; C19 1.12 1.33 5.24; H20 1.88 0.72 5.77; C21 1.85 2.44 4.49; H22 1.14 3.16 4.05; H23 2.49 2.06 3.68; H24 2.50 3.00 5.19; C25 0.22 1.98 6.31; H26 0.83 2.61 6.97; H27 -0.31 1.25 6.93; H28 -0.53 2.63 5.83; C29 -2.81 0.84 2.81; H30 -3.66 1.53 2.60; H31 -2.69 0.78 3.91; H32 -3.08 -0.15 2.43; N33 -1.57 1.33 2.18; C34 -1.30 2.67 2.74; H35 -2.11 3.38 2.46; H36 -1.26 2.62 3.84; H37 -0.35 3.06 2.36; C38 3.01 -0.31 2.69; H39 3.08 0.71 2.30; H40 2.98 -0.28 3.79; H41 3.94 -0.86 2.41; N42 1.83 -1.00 2.15; C43 1.84 -2.36 2.70; H44 2.79 -2.87 2.46; H45 1.73 -2.36 3.80; H46 1.01 -2.94 2.27; Al(s) -0.97 -1.41 0.00; Al(s) 1.14 1.74 0.04; Al(s) -1.56 1.27 0.20; Al(s) 1.69 -0.92 0.18"}, "run_times": ["a search for a fragment's poses with the learned potential PET-MAD (190 atoms): 2,931 s on 16 vCPUs (Intel Xeon).", "relaxations with a learned potential, and not DFT (190 atoms): 36 s on one shared H100.", "rev-vdW-DF2 relaxation of a slab, 5 runs (144 to 190 atoms): 128 to 1,374 s each on 16 vCPUs (AMD EPYC, Intel Xeon).", "a run of the DFT code that needed more memory, 3 runs (144 to 190 atoms): 220 to 572 s each on 16 vCPUs (AMD EPYC, Intel Xeon).", "rev-vdW-DF2 single point on a slab, with a search for lower electronic states, 3 runs (144 to 190 atoms): 311 to 515 s each on 32 vCPUs (AMD EPYC).", "r²SCAN+rVV10 single point on a slab, with a search for lower electronic states, 2 runs (144 to 190 atoms): 364 to 385 s each on 16 vCPUs (AMD EPYC, Intel Xeon).", "optB88-vdW single point on a slab, with a search for lower electronic states, 2 runs (144 to 190 atoms): 196 to 301 s each on 16 vCPUs (Intel Xeon).", "RPBE single point on a slab, with a search for lower electronic states, 2 runs (144 to 190 atoms): 127 to 268 s each on 16 vCPUs (AMD EPYC, Intel Xeon).", "rev-vdW-DF2 single point on a slab, with a search for lower electronic states (144 atoms): 91 s on 16 vCPUs (Intel Xeon).", "rev-vdW-DF2 force constants of an adsorbate by finite differences in the DFT code, 8 runs (190 atoms): 1,452 to 3,204 s each on 16 vCPUs (AMD EPYC, Intel Xeon)."]}